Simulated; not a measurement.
{"step": "CF* → C* + F*", "face": "Rh(211)", "about": "Part of a network of reactions for the thermal atomic layer deposition of Rh on itself. The slab was cut from the crystal at rev-vdW-DF2's lattice (a = 3.811 Å), and is 8.4 Å thick, with its lowest 50% of atoms held. It has (111) terraces three atoms wide, between (100) steps. In rev-vdW-DF2's tests of this slab with Cl, CO and an adatom, a finer k-mesh than the energies' moved an energy of adsorption by up to 0.02 eV (1.3%), a wider cell (where the site was the same) by 0.006 eV (0.4%), and more held layers by 0.03 eV (1.7%), where the percentages are of those energies' mean size. The clean slab has no moment in rev-vdW-DF2, but r²SCAN+rVV10 has a magnetic state that is 2 meV an atom lower, which isn't used.", "method": "Plane-wave PAW DFT in our DFT code. rev-vdW-DF2 made the structures and vibrations, from starts that learned potentials proposed, and r²SCAN+rVV10, optB88-vdW and RPBE are single points on those structures. optB88-vdW is close kin to rev-vdW-DF2, so their agreement shows little, and RPBE has no dispersion, so it binds large fragments too weakly. A star marks what is adsorbed. Each fragment is alone in its cell on a clean face, where a film that grows is crowded and rough. Energies are electronic, with no zero-point energy unless they say so. The slab is Rh72, with its lowest 36 atoms held, in a cell of 1.07 nm² by 22.5 Å, with a dipole correction. Its k-mesh is 2×2 shifted for structures and 3×3 for energies, which are extrapolated from a Gaussian smearing of 0.2 eV. Each energy had a search for lower electronic states. rev-vdW-DF2's also tested for a magnet, and the other methods have spin only where it found one. Wavenumbers are with the slab held still, so by the reduced mass the stretch of a bond to one of its atoms is too low, by up to about half where that atom is much the lighter. Reactants and products are each at their lowest found, and apart, from runs that aren't among those timed here. Atoms count as bonded within 1.22 times the sum of their covalent radii plus 0.1 Å, and hollows of different stacking aren't told apart.", "search": "The learned potential PET-MAD began 18 scans and 40 guesses with the bonds half made, and refined the lowest, which it also tried at 24 other places. Another learned potential climbed from 32 copies of the lowest tops. DFT tried 3 of the lowest paths, and a lower one may exist. Moves between sites and conformers are taken to be faster than the step. One calculator jumped between all these structures, which is the likely cause of any warning on its trajectory's energy.", "known_errors": ["Against 15 barriers of small molecules on Ru, Rh, Ir and NiAl, derived from measurements (three are those of functionals that match molecular beams, one of them RPBE), the mean absolute error was 0.41 eV (46% of the mean size) in rev-vdW-DF2, 0.50 (55%) in r²SCAN+rVV10, 0.35 (39%) in optB88-vdW and 0.16 (18%) in RPBE. On average rev-vdW-DF2 put the 7 from the gas 0.56 eV (77%) too low, the 5 splittings on the surface 0.29 eV (31%) too low and the 3 recombinations 0.28 eV (22%) too high. In rev-vdW-DF2, 29 differences between them of over 0.2 eV (0.87 on average) were 58% off, and 86% had the right sign. So rev-vdW-DF2 missed our pass mark (0.2 eV and 25%, with differences under 50% off and 85% right in sign). RPBE met it. Trends between faces are barely tested. No measured case had a halogen, a precursor or a large ligand, or was on Mo or a silicide.", "A random 162 steps were searched again on PET-MAD alone, about three times as hard and from another seed. In rev-vdW-DF2 its top was over 0.1 eV lower (about 14% of a typical barrier) in 24, and that much higher in 11. Only 10 of the lower ones were converged saddles that lead to the products, and those were at most 0.5 eV lower.", "As a test of the program alone, VASP made r²SCAN+rVV10 single points on the same structures for 1099 steps of smaller fragments without spin. Its barriers differed from our DFT code's by a mean 0.004 eV (0.6% of their mean size), and by at most 0.03."], "outcome": "The top is a saddle that was converged on DFT's forces, with a negative curvature along its mode. DFT relaxations from its two sides gave the structures before and after it. Those could stop at 0.05 eV/Å, so either may be a shelf and no true minimum.", "top_above_the_reactants_eV": {"rev-vdW-DF2": 0.73, "r²SCAN+rVV10": 0.7, "optB88-vdW": 0.74, "RPBE": 0.92, "range": "0.22 eV, 28% of their mean size (0.04 eV without RPBE)"}, "reaction_energy_eV": {"rev-vdW-DF2": -0.61, "r²SCAN+rVV10": -0.81, "optB88-vdW": -0.57, "RPBE": -0.45, "range": "0.36 eV, 59% of their mean size (0.24 eV without RPBE)", "signs": "agree"}, "rates": {"about": "By transition-state theory, at kT/h over the highest in free energy of the top and the two sides, with no tunnelling, diffusion or count of equivalent paths. Where two fragments meet, a constant is per site, and is to be multiplied by both coverages. The adsorbate's atoms vibrate harmonically on a rigid slab, with imaginary modes and those under 50 cm⁻¹ raised to that, which understates the entropy of what is loosely bound.", "°C": [200, 300, 400], "forward": {"rev-vdW-DF2_zero_point_change_to_the_top_eV": -0.07, "rev-vdW-DF2_prefactor_over_the_top_at_300_°C_per_s": "9.1e+12", "log10_rate_constant_per_s": {"rev-vdW-DF2": [5.8, 7.1, 8.0], "r²SCAN+rVV10": [6.1, 7.4, 8.2], "optB88-vdW": [5.7, 7.0, 8.0], "RPBE": [3.9, 5.5, 6.7], "range": [2.2, 1.9, 1.5], "range_without_RPBE": [0.4, 0.4, 0.2]}}, "backward": {"rev-vdW-DF2_zero_point_change_to_the_top_eV": -0.03, "rev-vdW-DF2_prefactor_over_the_top_at_300_°C_per_s": "5.3e+12", "log10_rate_constant_per_s": {"rev-vdW-DF2": [-1.3, 1.2, 3.0], "r²SCAN+rVV10": [-3.2, -0.4, 1.6], "optB88-vdW": [-0.9, 1.5, 3.2], "RPBE": [-1.5, 1.0, 2.8], "range": [2.3, 1.9, 1.6], "range_without_RPBE": [2.3, 1.9, 1.6]}}}, "in_rev-vdW-DF2": {"apart": {"CF*": "C to 3 Rh", "C*": "C to 5 Rh", "F*": "F to 2 Rh"}, "along_the_path": {"before": {"eV_against_the_top_on_the_structures_mesh": -0.72, "parting_C1–F2_Å": 1.37, "bonded": "C to 4 Rh"}, "top": {"eV_against_the_top_on_the_structures_mesh": 0.0, "parting_C1–F2_Å": 1.89, "bonded": "C to 4 Rh; F to 1 Rh"}, "after": {"eV_against_the_top_on_the_structures_mesh": -1.36, "parting_C1–F2_Å": 6.11, "bonded": "C to 5 Rh; F to 2 Rh"}}, "at_the_top": {"bonds_to_the_slab_Å": {"C1–Rh(s)": [2.03, 2.03, 2.03, 2.03], "F2–Rh(s)": [2.19]}, "bader_charge_e": -0.81, "bader_charges_e": {"C1": -0.26, "F2": -0.56}, "work_function_eV": {"clean": 5.15, "with_it": 5.43}, "d_band_centre_of_the_bonded_atoms_when_clean_eV": -1.76, "largest_move_of_a_slab_atom_Å": 0.1, "wavenumbers_cm-1": "306i 134 268 334 441 449", "structure_Å": "C1 0.00 0.00 -0.05; F2 0.96 1.17 1.08; Rh(s) -0.61 1.40 -1.38; Rh(s) 1.50 -0.31 -1.38; Rh(s) -2.00 -0.32 0.06; Rh(s) 0.09 -2.03 0.06; Rh(s) 1.83 2.24 -0.62"}}, "run_times": ["a search for a fragment's poses with the learned potential PET-MAD (74 atoms): 115 s on 16 vCPUs (Intel Xeon).", "a search for a step's saddles with the learned potential PET-MAD (74 atoms): 375 s on 16 vCPUs (AMD EPYC).", "rev-vdW-DF2 search for a saddle and its ends in our DFT code, with the learned potential PET-MAD choosing the steps (74 atoms): 1,514 s on 16 vCPUs (Intel Xeon).", "rev-vdW-DF2 relaxation of a slab in our DFT code (72 atoms): 34 s on 16 vCPUs (AMD EPYC).", "rev-vdW-DF2 single point on a slab in our DFT code, with a search for lower electronic states, 3 runs (72 to 74 atoms): 15 to 477 s each on 16 vCPUs (AMD EPYC, Intel Xeon).", "r²SCAN+rVV10 single point on a slab in our DFT code, with a search for lower electronic states, 2 runs (72 to 74 atoms): 130 to 139 s each on 16 vCPUs (AMD EPYC).", "optB88-vdW single point on a slab in our DFT code, with a search for lower electronic states, 2 runs (72 to 74 atoms): 33 to 47 s each on 16 vCPUs (AMD EPYC).", "RPBE single point on a slab in our DFT code, with a search for lower electronic states, 2 runs (72 to 74 atoms): 38 to 102 s each on 16 vCPUs (AMD EPYC, Intel Xeon).", "searches for saddles and their ends with a learned potential, and not DFT (74 atoms): 16 s on one shared H100.", "rev-vdW-DF2 force constants of an adsorbate by finite differences in our DFT code (74 atoms): 152 s on 16 vCPUs (AMD EPYC)."]}